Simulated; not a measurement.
{"formula": "CaFeO2Cl", "space_group": "C2/m", "property": "orbital make-up of the electronic states", "method": {"name": "r²SCAN+U (U = 2.5 eV on Fe), with Löwdin's projections of the states", "program": "our DFT code", "known_error": "In our tests on eleven compounds of Cr to Ni, VASP's U, which acts on other orbitals than our DFT code's, gave the d states 1 to 9 points more of the valence edge, in one made the lowest empty state another band's, and moved the d states' centre up by up to 0.4 eV and the anion's p down by up to 0.6 in the five where those were compared, while another choice of orbitals often changes a share by 10 to 60% of itself."}, "notes": ["Our DFT code projects the states on free atoms' orbitals, made orthogonal by Löwdin's method, and our own script averages over energy, so counts and shares are approximate.", "A shell's centre is the mean energy of the middle 80% of its filled states, over all its element's atoms, and its marks are the means around their 10% and 90% points. Its count includes its share of the bonds, so a formally empty shell has one too.", "What a shell has below the lowest energy that is counted, as in the 2s bands of N, O and F, is left out, so its count can be short.", "Energies are from the valence-band top, and states are counted down to −12 eV. A shell may have gaps between its marks, so its centre is a mean and needn't be a level. Weight in a distant band can pull a mark far out, and the centre too.", "The U lowers the filled states of the shell that it acts on and raises the empty ones, so these figures depend on its size.", "The shares of the highest filled and the lowest empty state are means over any states that are degenerate with them. Those within 0.3 eV can differ, since a flatter band nearby can outweigh that state.", "The rest of the states lies in shells that aren't named, such as most elements' outer s, or in no orbital, as between the atoms. Most metals' empty p shells aren't projected on, so their neighbours' counts and shares take in part of that weight.", "The empty d shell of Ca is projected on for the shares, and not for the counts.", "The d shell of Ca is wide enough to take in part of the neighbours' states, so its weight in the filled states can be too high.", "The remaining notes are on the crystal's structure and ground state.", "In our tests on oxides, the gap in r²SCAN with a U missed measured ones by 0.5 eV on average, and was about as often too wide as too narrow.", "r²SCAN+U can choose the wrong magnetic order, or give one to a crystal that really has none."], "structure": {"cell": {"a": 10.04, "b": 3.821, "c": 8.719, "beta": 103.37}, "sites": [["Ca", "4i", 0.1091, 0, 0.2932], ["Fe", "4i", 0.3632, 0, 1.0006], ["O", "4i", 0.1827, 0, 0.0536], ["O", "4i", 0.4754, 0, 0.8369], ["Cl", "4i", 0.1642, 0, 0.6256]], "relaxed_in": "r²SCAN+U (U = 2.5 eV on Fe)", "starting_structure": "a measured one from the Crystallography Open Database"}, "values": {"filled_shells": {"Fe 3d": {"electrons_per_atom": 5.7, "centre_eV": -5.43, "lower_mark_eV": -6.7, "upper_mark_eV": -1.6}, "O 2p": {"electrons_per_atom": 5.2, "centre_eV": -2.54, "lower_mark_eV": -5.2, "upper_mark_eV": -0.8}, "Cl 3p": {"electrons_per_atom": 5.8, "centre_eV": -2.34, "lower_mark_eV": -3.3, "upper_mark_eV": -1.6}}, "shares_within_0.3_eV_of_the_valence_band_top_percent": {"O 2p": 71, "Fe 3d": 24, "Cl 3p": 1, "Ca 3d": 1, "the rest": 3}, "shares_within_0.3_eV_of_the_conduction_band_bottom_percent": {"Fe 3d": 88, "O 2p": 9, "Ca 3d": 1, "the rest": 2}, "shares_of_the_highest_filled_state_percent": {"O 2p": 74, "Fe 3d": 20, "Ca 3d": 2, "Cl 3p": 1, "the rest": 3}, "shares_of_the_lowest_empty_state_percent": {"Fe 3d": 90, "O 2p": 6, "Ca 3d": 1, "the rest": 2}}, "ground_state": {"method": "r²SCAN+U", "program": "our DFT code", "energy_above_hull_meV_per_atom": 0, "magnetic_order": "antiferromagnetic"}, "run_times": {"this_property": ["Our DFT code, r²SCAN+U single point with density of states, 2 runs (20 atoms, 60 k-points, 616-point k-mesh for the density of states, spin-polarised): 81 s to 2.1 min each on 16 vCPUs (AMD EPYC).", "Of these, the runs added for the analysis of the shells (methods run: r²SCAN+U) used 22 vCPU-minutes.", "Of these, the runs added for the analysis of the band edges (methods run: r²SCAN+U) used 33 vCPU-minutes.", "A calculation may also rest on runs that weren't added for it."]}}